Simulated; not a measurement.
{"material": "amorphous Y₀.₉Ta₀.₁O₁.₆ on monolayer MoSe₂", "family": "amorphous insulators on monolayer channels", "design": {"channel": "MoSe2", "host": "Y", "guest": "Ta", "share": 0.1, "nitrogen": 0}, "what": "one periodic stack of amorphous Y₀.₉Ta₀.₁O₁.₆ and monolayer MoSe₂, with two interfaces", "formula": "Mo12Ta4Y40H8O74Se24", "method": "A stack is periodic, with one perfect trigonal prismatic sheet of 12 formula units between the two faces of a film of the insulator. The film was melted and quenched alone by the learned potential PET-MAD, with every mass set to 25 u, and four hydrogens on each face, which extra anions balance (two H₂O in an oxide). Restraints kept it within 21 Å, the anions apart, and each hydrogen on an anion near its face. That potential, with D3's dispersion, laid the sheet on the film and set the stack's height. Then r²SCAN+rVV10 relaxed its atoms for up to about eight steps at Γ, and r²SCAN at one other k-point lined up the sheet and the film's middle by the potentials at their atoms. The insulator's edges are medians over 6 cells of the glass alone, which PET-MAD quenched and r²SCAN relaxed. They are from PBE0 with 1/ε∞ of exact exchange, in one snapshot of PET-MAD's zero-point and 300 K vibrations. The sheet is cut from the 2H crystal, as r²SCAN+rVV10 relaxes that. Its edges are the free sheet's in HSE06, each moved as spin–orbit coupling moves r²SCAN's. The code is our DFT code, but for the crystal, the spin–orbit shifts and the glass's ε∞, which are VASP's.", "check_against_measurements": {"summary": "This method failed its check, against 20 barriers for holes by photoemission on MoS₂ and WS₂ of one or more layers. A change of insulator was 1.31 eV off (root mean square), where 0.5 was allowed and predicting no change gives 1.28. The values were 1.0 eV off, and the worst, one each of TiO₂ and ZnO, 2.5 eV. Three changes of channel on silica were 0.95 eV off, against 0.57. Six conduction edges by internal photoemission were from 0.4 eV too low to 1.4 eV too high. These figures are from before hydrogen was tethered to the anions in the melt. The channel's gap, which the barrier for electrons subtracts, is unchecked, as are the density, the permittivity and the bonds.", "properties": {}}, "caveats": ["The barriers rest on the dipoles of the film's faces, which the potential and the assumed amount of hydrogen set, and the standard errors leave that out. The potential feels no long-range field, and nothing keeps a film unpolarised. So a stack's barriers are for the film's middle, between faces whose own can differ by 2 eV. An insulator that is grown on a sheet may meet it quite differently, and its screening of the sheet's gap isn't included.", "A stack has a gap if r²SCAN gives it over 0.3 eV at its one k-point. The others are averaged in, and the mean is unsound if they are the majority.", "By our own rule, a cell is partly crystallised if its cations' strongest Bragg peak is over half a perfect crystal's. Glassy ones have 0.15 to 0.4 of it, and some lie between.", "The hybrid's gaps of these glasses can miss those of real films by about 2 eV either way. Silica's is 9.9 eV against a measured 8.9 (Afanas'ev and Stesmans, 2000).", "The quick quench leaves defects in some films, such as molecules of water, or silicon with under four anions."], "this_stack": {"electron_barrier_ev": 2.908, "hole_barrier_ev": 1.022, "r2scan_gap_at_one_k_point_ev": 1.59}, "mean_of_all_stacks": {"electron_barrier_ev": 2.909, "hole_barrier_ev": 1.024, "percent_with_a_gap": 100.0}, "partly_crystallised": false, "strongest_bragg_peak_of_the_cations": 0.3, "closest_pair_across_without_hydrogen": {"atoms": "Se–O", "angstrom": 2.95}, "hydrogens_on_no_anion": 0, "oxygens_with_two_or_more_hydrogens": 0, "quench_ps": 15.0, "structure_from_learned_potential": {"lattice_angstrom": [[11.46, 0.0, 0.0], [-5.73, 9.924, 0.0], [0.0, 0.0, 24.06]], "sites_fractional": [["Mo", 0.1547, 0.6664, 0.0585], ["Se", 0.8225, 0.3325, 0.9886], ["Se", 0.8217, 0.3337, 0.1269], ["Mo", 0.3207, 0.0005, 0.057], ["Se", 0.9891, 0.667, 0.9891], ["Se", 0.988, 0.6658, 0.1271], ["Mo", 0.1546, 0.1666, 0.0581], ["Se", 0.819, 0.8321, 0.9907], ["Se", 0.8223, 0.8333, 0.1284], ["Mo", 0.32, 0.4984, 0.059], ["Se", 0.9865, 0.1649, 0.9898], ["Se", 0.9892, 0.1674, 0.1276], ["Mo", 0.4855, 0.8322, 0.0602], ["Se", 0.155, 0.4995, 0.9896], ["Se", 0.1524, 0.4988, 0.1271], ["Mo", 0.4881, 0.3349, 0.0572], ["Se", 0.1529, 0.9986, 0.989], ["Se", 0.1552, 0.0003, 0.1268], ["Mo", 0.655, 0.6671, 0.0595], ["Se", 0.3203, 0.3342, 0.9893], ["Se", 0.3218, 0.3323, 0.127], ["Mo", 0.822, 0.9993, 0.0597], ["Se", 0.4873, 0.6665, 0.9909], ["Se", 0.4859, 0.6652, 0.1282], ["Mo", 0.6559, 0.1681, 0.0579], ["Se", 0.3221, 0.8321, 0.9896], ["Se", 0.3193, 0.8362, 0.1267], ["Mo", 0.8223, 0.4996, 0.0576], ["Se", 0.4883, 0.1669, 0.9883], ["Se", 0.4885, 0.1684, 0.1248], ["Mo", 0.9873, 0.8328, 0.0585], ["Se", 0.6558, 0.5026, 0.9895], ["Se", 0.6564, 0.4999, 0.126], ["Mo", 0.9877, 0.3324, 0.0582], ["Se", 0.6519, 0.9959, 0.993], ["Se", 0.6544, 0.0017, 0.1276], ["Y", 0.4282, 0.1764, 0.8182], ["Y", 0.734, 0.5313, 0.808], ["Y", 0.5219, 0.6493, 0.7814], ["O", 0.561, 0.3696, 0.2494], ["Y", 0.183, 0.2417, 0.5878], ["O", 0.8393, 0.7114, 0.516], ["O", 0.0023, 0.909, 0.748], ["Y", 0.369, 0.352, 0.4263], ["Y", 0.136, 0.3047, 0.7928], ["O", 0.8403, 0.9415, 0.6535], ["O", 0.2661, 0.3616, 0.5122], ["O", 0.5343, 0.4684, 0.4955], ["O", 0.639, 0.3283, 0.8621], ["O", 0.5917, 0.1807, 0.4859], ["O", 0.9258, 0.284, 0.3891], ["O", 0.2786, 0.9571, 0.8027], ["O", 0.3362, 0.0194, 0.3566], ["Ta", 0.8672, 0.0782, 0.4297], ["Y", 0.9783, 0.6927, 0.3707], ["O", 0.0846, 0.8574, 0.4377], ["Y", 0.8601, 0.8843, 0.5622], ["O", 0.4541, 0.8731, 0.5746], ["O", 0.8872, 0.5683, 0.2947], ["O", 0.0665, 0.3835, 0.7242], ["O", 0.3892, 0.8469, 0.4587], ["Y", 0.799, 0.2454, 0.8297], ["O", 0.592, 0.7543, 0.7016], ["O", 0.2366, 0.4399, 0.4027], ["O", 0.3159, 0.5286, 0.6057], ["O", 0.6709, 0.0178, 0.4141], ["Y", 0.4452, 0.3924, 0.6911], ["Y", 0.5756, 0.8529, 0.4937], ["Y", 0.3936, 0.6465, 0.2561], ["Ta", 0.0678, 0.7196, 0.6421], ["Y", 0.7719, 0.3211, 0.4369], ["O", 0.4079, 0.0609, 0.2516], ["Y", 0.1097, 0.3006, 0.3342], ["O", 0.5345, 0.5077, 0.8477], ["O", 0.2313, 0.1749, 0.805], ["O", 0.265, 0.7375, 0.6454], ["O", 0.0914, 0.8804, 0.3086], ["Y", 0.6574, 0.8284, 0.3427], ["O", 0.5463, 0.4265, 0.3697], ["O", 0.7541, 0.1311, 0.6656], ["Y", 0.6283, 0.91, 0.6408], ["O", 0.4792, 0.985, 0.6809], ["O", 0.8401, 0.5395, 0.4299], ["O", 0.0289, 0.6345, 0.7088], ["O", 0.8012, 0.389, 0.7681], ["O", 0.6496, 0.2735, 0.6201], ["Y", 0.0548, 0.5306, 0.2711], ["O", 0.9527, 0.6508, 0.8293], ["Y", 0.2413, 0.5543, 0.6896], ["O", 0.7969, 0.394, 0.5261], ["Y", 0.0386, 0.5404, 0.7859], ["Y", 0.7872, 0.9434, 0.8241], ["Y", 0.4802, 0.0449, 0.4209], ["Y", 0.8023, 0.7654, 0.7032], ["O", 0.9603, 0.959, 0.8756], ["O", 0.3228, 0.144, 0.4501], ["Y", 0.6839, 0.5543, 0.3025], ["O", 0.4274, 0.7798, 0.3286], ["O", 0.809, 0.9149, 0.4681], ["O", 0.3769, 0.0879, 0.5759], ["Y", 0.9445, 0.6015, 0.514], ["O", 0.2249, 0.4776, 0.2862], ["Y", 0.56, 0.2989, 0.5484], ["O", 0.0203, 0.3776, 0.8406], ["O", 0.5919, 0.6732, 0.2778], ["Ta", 0.3595, 0.9399, 0.6179], ["O", 0.7237, 0.9908, 0.56], ["O", 0.7533, 0.745, 0.7975], ["O", 0.063, 0.1574, 0.4282], ["Y", 0.3135, 0.6644, 0.4055], ["Y", 0.8006, 0.2176, 0.5732], ["O", 0.6363, 0.5331, 0.7286], ["Y", 0.7756, 0.168, 0.3172], ["O", 0.8768, 0.2076, 0.487], ["O", 0.6024, 0.704, 0.5653], ["Y", 0.1985, 0.9809, 0.5098], ["O", 0.6601, 0.9744, 0.2708], ["Y", 0.6448, 0.2223, 0.7055], ["O", 0.0347, 0.5742, 0.5946], ["O", 0.4376, 0.3833, 0.5991], ["O", 0.1866, 0.8218, 0.5633], ["Y", 0.9497, 0.1642, 0.6847], ["O", 0.6297, 0.2155, 0.36], ["O", 0.2729, 0.6685, 0.7687], ["Y", 0.4547, 0.2247, 0.3167], ["Y", 0.1542, 0.0322, 0.3822], ["O", 0.3427, 0.467, 0.7431], ["O", 0.1498, 0.6656, 0.3486], ["Ta", 0.4477, 0.5345, 0.5501], ["O", 0.9518, 0.3085, 0.275], ["O", 0.5777, 0.1117, 0.7909], ["O", 0.1813, 0.2135, 0.6797], ["O", 0.2382, 0.7019, 0.2336], ["O", 0.5589, 0.7177, 0.4196], ["O", 0.2038, 0.9173, 0.6631], ["O", 0.3883, 0.6265, 0.5014], ["O", 0.9194, 0.746, 0.6301], ["O", 0.7906, 0.7256, 0.3625], ["O", 0.0052, 0.2586, 0.599], ["O", 0.5622, 0.8429, 0.8149], ["Y", 0.4227, 0.8894, 0.7716], ["O", 0.2636, 0.2306, 0.341], ["Y", 0.0939, 0.3645, 0.4714], ["O", 0.75, 0.0718, 0.8841], ["Y", 0.0555, 0.8662, 0.8263], ["O", 0.9037, 0.1333, 0.779], ["Y", 0.2531, 0.6675, 0.5529], ["Y", 0.705, 0.6445, 0.4447], ["O", 0.4421, 0.2179, 0.7284], ["O", 0.1163, 0.5639, 0.4806], ["O", 0.075, 0.0384, 0.5549], ["O", 0.8693, 0.0386, 0.3505], ["Y", 0.291, 0.8595, 0.2949], ["Y", 0.2038, 0.0618, 0.7227], ["H", 0.5631, 0.3481, 0.2111], ["H", 0.0274, 0.8657, 0.2798], ["H", 0.441, 0.078, 0.2141], ["H", 0.6984, 0.9654, 0.2366], ["H", 0.623, 0.3548, 0.8981], ["H", 0.0068, 0.0342, 0.9007], ["H", 0.6547, 0.019, 0.8919], ["H", 0.5342, 0.5344, 0.8857]]}, "structure_after_r2scan": {"lattice_angstrom": [[11.46, 0.0, 0.0], [-5.73, 9.924, 0.0], [0.0, 0.0, 24.06]], "sites_fractional": [["Mo", 0.1161, 0.6936, 0.0608], ["Se", 0.7846, 0.3602, 0.9918], ["Se", 0.7825, 0.3598, 0.1294], ["Mo", 0.2827, 0.0266, 0.0598], ["Se", 0.9503, 0.6945, 0.9912], ["Se", 0.9492, 0.6932, 0.13], ["Mo", 0.1161, 0.194, 0.061], ["Se", 0.7833, 0.8606, 0.991], ["Se", 0.7826, 0.8602, 0.1297], ["Mo", 0.2814, 0.5259, 0.0609], ["Se", 0.9497, 0.1926, 0.9913], ["Se", 0.9487, 0.1923, 0.1301], ["Mo", 0.4476, 0.8608, 0.0607], ["Se", 0.1158, 0.5265, 0.9915], ["Se", 0.1141, 0.5256, 0.13], ["Mo", 0.4494, 0.3613, 0.0595], ["Se", 0.1161, 0.0275, 0.9923], ["Se", 0.1167, 0.0265, 0.1298], ["Mo", 0.6172, 0.6944, 0.0601], ["Se", 0.2812, 0.3605, 0.9912], ["Se", 0.2838, 0.3601, 0.1299], ["Mo", 0.7822, 0.0265, 0.0602], ["Se", 0.4483, 0.6935, 0.9918], ["Se", 0.4501, 0.6941, 0.1288], ["Mo", 0.6156, 0.1934, 0.0599], ["Se", 0.2816, 0.8591, 0.9909], ["Se", 0.2817, 0.8613, 0.1299], ["Mo", 0.7836, 0.5274, 0.0602], ["Se", 0.449, 0.1935, 0.9902], ["Se", 0.4484, 0.1942, 0.1282], ["Mo", 0.949, 0.86, 0.0606], ["Se", 0.6173, 0.5281, 0.9907], ["Se", 0.6165, 0.5277, 0.1288], ["Mo", 0.9497, 0.3589, 0.0606], ["Se", 0.6146, 0.0259, 0.9914], ["Se", 0.6154, 0.0277, 0.1294], ["Y", 0.4444, 0.171, 0.8194], ["Y", 0.7507, 0.5057, 0.8006], ["Y", 0.5483, 0.6346, 0.7797], ["O", 0.5842, 0.373, 0.2502], ["Y", 0.1905, 0.2358, 0.5882], ["O", 0.836, 0.7059, 0.5129], ["O", 0.0116, 0.9077, 0.7535], ["Y", 0.3751, 0.3498, 0.4272], ["Y", 0.1562, 0.3006, 0.7879], ["O", 0.8315, 0.9108, 0.659], ["O", 0.272, 0.3547, 0.5119], ["O", 0.5388, 0.4628, 0.4953], ["O", 0.6704, 0.3104, 0.8611], ["O", 0.605, 0.168, 0.4882], ["O", 0.937, 0.2842, 0.3896], ["O", 0.2924, 0.9499, 0.8016], ["O", 0.3495, 0.0257, 0.3566], ["Ta", 0.8775, 0.0779, 0.4287], ["Y", 0.9913, 0.6949, 0.3732], ["O", 0.0975, 0.8607, 0.4372], ["Y", 0.8667, 0.8788, 0.5607], ["O", 0.4529, 0.8547, 0.5767], ["O", 0.9039, 0.5781, 0.2941], ["O", 0.0934, 0.3878, 0.7188], ["O", 0.4007, 0.8453, 0.4574], ["Y", 0.8118, 0.2225, 0.826], ["O", 0.5216, 0.7176, 0.7006], ["O", 0.2437, 0.4387, 0.4035], ["O", 0.3137, 0.514, 0.6037], ["O", 0.6839, 0.0173, 0.4075], ["Y", 0.4593, 0.3809, 0.6898], ["Y", 0.5798, 0.8447, 0.495], ["Y", 0.4079, 0.653, 0.2578], ["Ta", 0.0732, 0.7114, 0.6436], ["Y", 0.784, 0.3211, 0.4382], ["O", 0.4392, 0.0658, 0.2534], ["Y", 0.1201, 0.3015, 0.3345], ["O", 0.5412, 0.4565, 0.8355], ["O", 0.2488, 0.1718, 0.8072], ["O", 0.258, 0.722, 0.6484], ["O", 0.1045, 0.8831, 0.3094], ["Y", 0.6729, 0.8341, 0.3436], ["O", 0.5616, 0.4343, 0.3708], ["O", 0.7589, 0.1136, 0.6641], ["Y", 0.628, 0.8892, 0.6409], ["O", 0.4828, 0.9712, 0.6808], ["O", 0.851, 0.5388, 0.4304], ["O", 0.989, 0.6508, 0.7132], ["O", 0.8087, 0.3634, 0.7607], ["O", 0.6509, 0.2594, 0.6195], ["Y", 0.069, 0.5355, 0.2728], ["O", 0.9584, 0.6179, 0.83], ["Y", 0.2923, 0.5676, 0.6919], ["O", 0.7952, 0.3899, 0.5271], ["Y", 0.0436, 0.5187, 0.7746], ["Y", 0.8242, 0.9293, 0.8177], ["Y", 0.493, 0.043, 0.4206], ["Y", 0.844, 0.7479, 0.7015], ["O", 0.9778, 0.9231, 0.8758], ["O", 0.3359, 0.1438, 0.4519], ["Y", 0.7002, 0.5613, 0.3019], ["O", 0.4414, 0.7864, 0.3285], ["O", 0.8155, 0.9163, 0.4678], ["O", 0.3834, 0.0775, 0.5768], ["Y", 0.9429, 0.5967, 0.5183], ["O", 0.2382, 0.4829, 0.2873], ["Y", 0.5646, 0.289, 0.5472], ["O", 0.0302, 0.3671, 0.8343], ["O", 0.6062, 0.6787, 0.2766], ["Ta", 0.3611, 0.928, 0.6183], ["O", 0.7273, 0.9799, 0.5611], ["O", 0.7707, 0.7213, 0.7945], ["O", 0.0739, 0.1576, 0.4274], ["Y", 0.3288, 0.6639, 0.4048], ["Y", 0.8004, 0.2039, 0.5726], ["O", 0.6536, 0.533, 0.7207], ["Y", 0.7861, 0.1698, 0.3179], ["O", 0.8825, 0.2029, 0.4866], ["O", 0.6021, 0.6955, 0.5687], ["Y", 0.2082, 0.9764, 0.5103], ["O", 0.6772, 0.9786, 0.2686], ["Y", 0.6474, 0.2002, 0.7035], ["O", 0.0309, 0.562, 0.5987], ["O", 0.4421, 0.3744, 0.5986], ["O", 0.1928, 0.8131, 0.5647], ["Y", 0.9568, 0.1517, 0.6829], ["O", 0.6431, 0.2202, 0.3621], ["O", 0.2647, 0.665, 0.7679], ["Y", 0.472, 0.2308, 0.3186], ["Y", 0.1656, 0.0351, 0.3823], ["O", 0.3602, 0.4523, 0.7468], ["O", 0.1636, 0.669, 0.3489], ["Ta", 0.4511, 0.5264, 0.5498], ["O", 0.9636, 0.3133, 0.276], ["O", 0.5868, 0.0949, 0.7904], ["O", 0.1872, 0.2004, 0.6813], ["O", 0.2528, 0.7087, 0.2326], ["O", 0.5652, 0.7146, 0.4186], ["O", 0.2091, 0.9092, 0.6653], ["O", 0.3926, 0.6212, 0.5012], ["O", 0.9417, 0.7531, 0.6187], ["O", 0.8034, 0.7285, 0.3622], ["O", 0.0063, 0.2408, 0.5976], ["O", 0.5918, 0.8312, 0.8111], ["Y", 0.4406, 0.8743, 0.7706], ["O", 0.2791, 0.2354, 0.3423], ["Y", 0.1003, 0.3608, 0.4718], ["O", 0.7699, 0.045, 0.8801], ["Y", 0.0701, 0.8307, 0.8233], ["O", 0.9245, 0.1256, 0.7758], ["Y", 0.2511, 0.6515, 0.5551], ["Y", 0.7055, 0.6308, 0.4413], ["O", 0.456, 0.2114, 0.7302], ["O", 0.1122, 0.5544, 0.4844], ["O", 0.0828, 0.0327, 0.5545], ["O", 0.8866, 0.0432, 0.3485], ["Y", 0.3032, 0.8642, 0.2962], ["Y", 0.2168, 0.0553, 0.7271], ["H", 0.5934, 0.3424, 0.2142], ["H", 0.0342, 0.8575, 0.2822], ["H", 0.4953, 0.0763, 0.222], ["H", 0.7312, 0.9696, 0.2401], ["H", 0.6745, 0.3392, 0.8991], ["H", 0.0418, 0.0108, 0.8901], ["H", 0.6743, 0.9796, 0.8798], ["H", 0.5366, 0.4665, 0.8752]]}, "definitions": "The barrier for holes is the channel's valence edge less the insulator's, and that for electrons is the insulator's conduction edge less the channel's. By our own rule, the glass's valence edge passes over one filled level for every 20 anions, which in oxides usually puts it 0.2 to 0.7 eV under the highest, and with nitrogen can put it further. Its conduction edge passes over up to as many empty levels that are spread over fewer than ten atoms.", "run_times": ["r²SCAN and HSE06 on the channel in our DFT code, 2 runs (3 to 12 atoms): 10 to 58 s each on 16 vCPUs (AMD EPYC).", "melt, quench and vibrations of the glass with PET-MAD, 6 runs (99 atoms): 1,136 to 1,350 s each on 4 vCPUs (AMD EPYC, Intel Xeon).", "r²SCAN relaxation of the glass in our DFT code, 6 runs (99 atoms): 85 to 481 s each on 16 vCPUs (AMD EPYC, Intel Xeon).", "levels of the glass in our DFT code, once with HSE06 and twice with dielectric-dependent PBE0, 6 runs (99 atoms): 173 to 335 s each on 16 vCPUs (AMD EPYC).", "melt and quench of the film with PET-MAD, 16 runs (126 atoms): 772 to 1,404 s each on 4 vCPUs (AMD EPYC, Intel Xeon).", "relaxation of the sheet on the film with PET-MAD and D3, 16 runs (162 atoms): 324 to 1,175 s each on 4 vCPUs (AMD EPYC, Intel Xeon).", "r²SCAN+rVV10 relaxation of the stack in our DFT code, 16 runs (162 atoms): 83 to 150 s each on 16 vCPUs (AMD EPYC)."]}